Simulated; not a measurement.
{"formula": "Cs2AgCu2Br6", "space_group": "C2/m", "property": "relaxed structure and formation energy", "method": {"name": "r²SCAN+rVV10", "program": "dft"}, "notes": ["The hull is built from a list of measured and predicted phases of these elements, in the same method. Most of those were relaxed by a learned potential and then loosely by DFT, which in a few left the potential's cell as it was.", "In our tests the cohesive energies of 22 transition metals missed by 0.4 eV per atom on average, and a compound carries its elements' errors in proportion.", "The states at the Fermi level are averaged over about 0.1 eV.", "A label such as Br1 counts that element's sites, in the structure's order.", "The formation energy is relative to bcc Cs, fcc Ag, fcc Cu and solid Br₂.", "Our list of phases has no other structure of this formula, so none was compared.", "r²SCAN binds monovalent Cu in halides too weakly against divalent Cu and the metal, by 0.3 to 0.5 eV for each Cu atom in our tests against measurement. So it makes the real CuCl, CuBr and CuI unstable, and halides with less Cu too stable.", "By the formula's charges, there are holes on its Cu, its Ag or its anions, which r²SCAN+rVV10 may spread too far. So the real crystal may have moments or a gap, as most other salts with such holes do in our calculations."], "caution": "Some of these results are doubtful; see the notes after them.", "structure": {"cell": {"a": 13.911, "b": 7.425, "c": 7.568, "beta": 119.29}, "sites": [["Cs", "4i", 0.2344, 0, 0.7212], ["Ag", "2a", 0, 0, 0], ["Cu", "4i", 0.4307, 0, 0.3069], ["Br", "4i", 0.2461, 0, 0.2211], ["Br", "8j", 0.025, 0.2509, 0.2749]], "relaxed_in": "r²SCAN+rVV10", "before_relaxation": {"source": "a calculated one from the Alexandria database", "space_group": "C2/m", "cell": {"a": 14.237, "b": 7.474, "c": 8.063, "beta": 114.68}, "sites": [["Cs", "4i", 0.2119, 0, 0.6987], ["Ag", "2a", 0, 0, 0], ["Cu", "4i", 0.4332, 0, 0.2453], ["Br", "4i", 0.2599, 0, 0.1913], ["Br", "8j", 0.0382, 0.2482, 0.2685]]}}, "values": {"formation_energy_eV_per_atom": -1.007, "energy_above_hull_meV_per_atom": 24, "cohesive_energy_eV_per_atom": 3.0, "band_gap_eV": 0.0, "states_at_fermi_level_per_eV_per_atom": 0.27, "unenhanced_sommerfeld_coefficient_mJ_per_K2_per_mol_of_atoms": 0.64, "density_g_per_cm3": 4.77, "volume_Å3_per_atom": 30.99, "magnetic_order": "none", "dimensions_of_bonding": 3, "is_polar": false, "nearest_neighbours_Å": {"Cu–Br": 2.32, "Ag–Br": 2.69, "Cs–Br": 3.71}, "neighbours": {"Cs": "10 Br at 3.71 to 4.07 Å and 1 Cu at 3.91 Å [2 more Br at 4.56 Å]", "Ag": "6 Br (4 at 2.69 and 2 at 2.99 Å) [AgBr₆ octahedron, uneven bonds, angles 84 to 96°]", "Cu": "3 Br (1 at 2.32 and 2 at 2.35 Å) and 1 Cu at 2.60 Å [CuBr₃, with angles of 104 and 125°]", "Br1": "1 Cu at 2.32 Å, 1 Ag at 2.99 Å (Cu–Br–Ag 165°) and 4 Cs (1 at 3.71, 2 at 3.73 and 1 at 3.87 Å)", "Br2": "1 Cu at 2.35 Å, 1 Ag at 2.69 Å (Cu–Br–Ag 139°) and 3 Cs (1 at 3.71, 1 at 3.81 and 1 at 4.07 Å)"}, "lowest_mixture_of_other_formulas": [{"formula": "CsCu2Br4", "space_group": "I4/m", "share_of_atoms": 0.636, "formation_energy_eV_per_atom": -0.904, "structure_is_from": "Alexandria"}, {"formula": "CsAgBr2", "space_group": "Cmcm", "share_of_atoms": 0.364, "formation_energy_eV_per_atom": -1.254, "structure_is_from": "the Materials Project"}], "energy_above_that_mixture_meV_per_atom": 24}, "notes_on_the_results": {"notes": ["DFT reaches this structure both by itself and after a learned potential has taken the relaxation's first steps. No distortion of lower symmetry was looked for, except any that an order of spins or orbitals brings, so the crystal may be unstable against one.", "The crystal's relaxation moved far from the starting structure.", "Through its 6 Br, Ag shares corners with 6 Cu. Through its 3 Br, Cu shares corners with 3 Ag. That count leaves out Cs.", "No lower state came from starting with parallel or opposed spins. The first, coarse run had moments, which died in the relaxation.", "Its Fermi level lies about 0.5 eV below a gap of about 1.4 eV, with 1 hole between them for every 11 atoms."], "on_the_method": {"known_error": "On compounds with a large volume per atom in our tests, it missed measured formation enthalpies by 0.06 eV per atom and volumes by 1.7% on average. Its competing phases and elements may have used any of our builds. Put on one zero, their energies agreed within 0.13 meV per atom in nine of ten, but about one magnetic run in fifty ended in another state."}}, "run_times": {"relaxation_and_ground_state": ["The learned potential PET-MAD, first guess at the structure, which DFT may not use (11 atoms): 12 s on 4 vCPUs (AMD EPYC).", "r²SCAN+rVV10 single point, 3 runs (11 atoms): from 22 s to 28 s (both of those: 3×3×3 k-mesh, spin-polarised) on 4 vCPUs (Intel Xeon), summing to 77 s.", "r²SCAN+rVV10 single point, 16 runs: from 6 s (11 atoms, 96 k-points, spin-polarised, light settings) to 27 s (22 atoms, 50 k-points, spin-polarised, light settings) on 16 vCPUs, summing to 3.8 min.", "r²SCAN+rVV10 relaxation, 5 runs (11 atoms, spin-polarised): from 12 s (48 k-points, 2 steps) to 37 s (48 k-points, 10 steps) on 16 vCPUs (Intel Xeon), summing to 2.5 min.", "r²SCAN+rVV10 single point with band energies (11 atoms, 144 k-points, bands at 220 k-points): 26 s on 16 vCPUs (Intel Xeon).", "Together these used 1.9 vCPU-hours."]}}